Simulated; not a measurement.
{"formula": "Ca5Ag6In", "space_group": "Immm", "property": "relaxed structure and formation energy", "method": {"name": "r²SCAN", "program": "dft", "known_error": "On alloys and other crystals with few anions or none in our tests, it missed measured formation enthalpies by 0.05 eV per atom and volumes by 1.5% on average. Its competing phases and elements may have used any of our builds. Put on one zero, their energies agreed within 0.13 meV per atom in nine of ten, but about one magnetic run in fifty ended in another state."}, "notes": ["A learned potential took the relaxation's first steps, and DFT finished it. No distortion of lower symmetry was looked for, except any that an order of spins or orbitals brings, so the crystal may be unstable against one.", "The hull is built from a list of measured and predicted phases of these elements, in the same method. Most of those were relaxed by a learned potential and then loosely by DFT, which in a few left the potential's cell as it was.", "In our tests the cohesive energies of 22 transition metals missed by 0.4 eV per atom on average, and a compound carries its elements' errors in proportion.", "The states at the Fermi level are averaged over about 0.1 eV.", "A label such as Ca1 counts that element's sites, in the structure's order.", "The formation energy is relative to fcc Ca, fcc Ag and tetragonal In.", "Our list of phases has no other structure of this formula, so none was compared."], "values": {"formation_energy_eV_per_atom": -0.265, "energy_above_hull_meV_per_atom": 80, "cohesive_energy_eV_per_atom": 2.77, "band_gap_eV": 0.0, "states_at_fermi_level_per_eV_per_atom": 0.52, "unenhanced_sommerfeld_coefficient_mJ_per_K2_per_mol_of_atoms": 1.23, "density_g_per_cm3": 5.56, "volume_Å3_per_atom": 23.95, "magnetic_order": "none", "dimensions_of_bonding": 3, "is_polar": false, "nearest_neighbours_Å": {"Ag–In": 3.01, "Ca–Ag": 3.08}, "neighbours": {"Ca1": "8 Ag (4 at 3.08 and 4 at 3.18 Å) and 4 Ca at 3.64 Å", "Ca2": "8 Ag (2 at 3.09, 4 at 3.12 and 2 at 3.29 Å), 2 In at 3.59 Å and 4 Ca (2 at 3.61 and 2 at 3.67 Å)", "Ca3": "8 Ag (2 at 3.17, 4 at 3.19 and 2 at 3.20 Å) and 6 Ca (2 at 3.61, 2 at 3.64 and 2 at 3.67 Å)", "Ag1": "6 Ca (2 at 3.09, 2 at 3.18 and 2 at 3.20 Å), 2 In at 3.12 Å and 5 Ag (4 at 3.53 and 1 at 3.56 Å)", "Ag2": "1 In at 3.01 Å, 7 Ca at 3.08 to 3.29 Å and 3 Ag (2 at 3.53 and 1 at 3.55 Å)", "In": "8 Ag (4 at 3.01 and 4 at 3.12 Å) and 6 Ca (4 at 3.59 and 2 at 3.67 Å)"}, "lowest_mixture_of_other_formulas": [{"formula": "Ca2Ag2In", "space_group": "C2/c", "share_of_atoms": 0.417, "formation_energy_eV_per_atom": -0.416, "structure_is_by_analogy": true}, {"formula": "CaAg", "space_group": "Cmcm", "share_of_atoms": 0.333, "formation_energy_eV_per_atom": -0.306, "structure_is_from": "the Materials Project"}, {"formula": "CaAg2", "space_group": "Imma", "share_of_atoms": 0.25, "formation_energy_eV_per_atom": -0.28, "structure_is_from": "the Materials Project"}], "energy_above_that_mixture_meV_per_atom": 80}, "structure": {"cell": {"a": 5.124, "b": 7.34, "c": 15.281}, "sites": [["Ca", "2a", 0, 0, 0], ["Ca", "4i", 0, 0, 0.335], ["Ca", "4j", 0.5, 0, 0.1688], ["Ag", "4h", 0, 0.2428, 0.5], ["Ag", "8l", 0, 0.258, 0.1593], ["In", "2d", 0.5, 0, 0.5]], "relaxed_in": "r²SCAN", "before_relaxation": {"source": "a calculated one from the Alexandria database", "space_group": "C2/m", "cell": {"a": 8.944, "b": 15.466, "c": 5.21, "beta": 125.04}, "sites": [["Ca", "2a", 0, 0, 0], ["Ca", "4g", 0, 0.3381, 0], ["Ca", "4h", 0, 0.1695, 0.5], ["Ag", "4i", 0.2489, 0, 0.7494], ["Ag", "8j", 0.2477, 0.3365, 0.7492], ["In", "2d", 0, 0.5, 0.5]]}}, "notes_on_the_results": {"notes": ["The crystal's relaxation began in space group C2/m with 12 atoms in the primitive cell, and ended within 0.03 Å of the higher symmetry of space group Immm.", "No lower state came from starting with parallel or opposed spins."]}, "run_times": {"relaxation_and_ground_state": ["The learned potential PET-MAD, first guess at the structure, which DFT may not use (12 atoms): 11 s on 4 vCPUs (AMD EPYC).", "r²SCAN single point, 2 runs (12 atoms): 12 s (128 k-points, light settings) and 20 s (45 k-points, spin-polarised) on 4 vCPUs (AMD EPYC).", "r²SCAN single point, 8 runs (spin-polarised, light settings): from 10 s to 24 s (both of those: 12 atoms, 128 k-points) on 16 vCPUs, summing to 2.0 min.", "r²SCAN relaxation, 2 runs (12 atoms): 18 s (135 k-points, 7 steps) and 32 s (320 k-points, 5 steps) on 16 vCPUs (AMD EPYC).", "r²SCAN single point with band energies (12 atoms, 160 k-points, bands at 250 k-points): 25 s on 16 vCPUs (AMD EPYC).", "Together these used 55 vCPU-minutes."]}}